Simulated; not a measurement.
{"formula": "CaNiSn4", "space_group": "Cmcm", "property": "Mössbauer parameters", "of": {"nucleus": "119Sn"}, "method": {"name": "r²SCAN", "program": "dft", "known_error": "In our tests its isomer shifts missed 27 measured ones by 0.12 mm/s on average, and its splittings were typically a quarter off, and too large for tin(II)."}, "notes": ["The parameters are for atoms at rest. Velocities are for the γ ray of 23.87 keV. The splitting has the sign of eQVzz, for the excited level's tabulated quadrupole moment Q of −132 mb (Stone, IAEA, INDC(NDS)-0833, 2021). A site's number counts its element's sites in the structure's order.", "The isomer shift is against CaSnO₃ or SnO₂, from the density at the nucleus by a straight line that is fitted to the measured shifts of 27 sites. How well it ranks similar crystals hasn't been tested.", "Spin–orbit coupling is left out, which can move the gradients at and beside Sn. In our tests it moved some heavy elements' by next to nothing, and Bi's in Bi₂Se₃ by over half.", "Where the asymmetry is near 1, the signs and Vzz's axis say little.", "The remaining notes are on the crystal's structure and ground state.", "r²SCAN puts grey tin, the reference for Sn, about 0.1 eV per atom too far below white tin, the metal (against the real difference in Mehl et al., arXiv:2010.07168). So a metal's formation energy can be about 0.1 eV too high for each Sn atom, as our fit to measured intermetallics also finds, with a wide scatter. That changes its energy above the hull only where elemental Sn is a competing phase."], "caution": "The crystal's structure or ground state is in some doubt; see the notes after the results.", "values": {"sites": {"Sn1": {"isomer_shift_mm_per_s": 2.32, "quadrupole_splitting_mm_per_s": 1.12, "Vzz_1e21_V_per_m2": -12.1, "asymmetry": 0.88, "Vzz_axis": "at 72° to its shortest bond (to Sn)"}, "Sn2": {"isomer_shift_mm_per_s": 2.36, "quadrupole_splitting_mm_per_s": -1.48, "Vzz_1e21_V_per_m2": 17.9, "asymmetry": 0.03, "Vzz_axis": "along a"}, "Sn3": {"isomer_shift_mm_per_s": 2.15, "quadrupole_splitting_mm_per_s": 0.72, "Vzz_1e21_V_per_m2": -8.67, "asymmetry": 0.12, "Vzz_axis": "along a"}}, "mean_isomer_shift_mm_per_s": 2.24}, "structure": {"cell": {"a": 4.224, "b": 21.64, "c": 6.29}, "sites": [["Ca", "4c", 0, 0.3999, 0.25], ["Ni", "4c", 0, 0.6952, 0.25], ["Sn", "4a", 0, 0, 0], ["Sn", "4c", 0, 0.5765, 0.25], ["Sn", "8f", 0, 0.1983, -0.0026]], "relaxed_in": "r²SCAN", "starting_structure": "a calculated one from the Alexandria database"}, "ground_state": {"method": "r²SCAN", "program": "dft", "energy_above_hull_meV_per_atom": 62, "magnetic_order": "none"}, "notes_on_the_results": {"notes": ["By Löwdin's projections, Sn1's valence shell holds 1.49 s and 2.69 p electrons, of which the p orbital along the axis of Vzz holds 1.06 electrons, and the two across it 0.82 each on average; Sn2's valence shell holds 1.53 s and 2.64 p electrons, of which the p orbital along the axis of Vzz holds 0.72 electrons, and the two across it 0.96 each on average; Sn3's valence shell holds 1.51 s and 2.71 p electrons, of which the p orbital along the axis of Vzz holds 0.97 electrons, and the two across it 0.87 each on average. These counts move charge from anions to cations, so they compare only between sites with like neighbours, and to about 0.03 electron. In our tests such counts followed large changes of a gradient, but not always those of about 10%. In a few test crystals an s electron was worth about +3.6 mm/s of shift, and a p electron −0.4.", "The remaining notes are on the crystal's structure and ground state.", "The crystal's relaxation moved far from the starting structure."]}, "run_times": {"this_property": ["r²SCAN single point with electric field gradients, 2 runs (12 atoms): 12 s (336 k-points) and 17 s (630 k-points) on 16 vCPUs (AMD EPYC).", "r²SCAN single point (12 atoms, 360 k-points): 17 s on 16 vCPUs (AMD EPYC).", "Together these used 12 vCPU-minutes."]}}